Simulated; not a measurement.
{"formula": "NaLiHgSe2", "space_group": "C2/m", "property": "refractive index and optical absorption", "method": {"name": "r²SCAN+rVV10 by independent particles, moved to HSE06's gap, without excitons, local fields, phonons or spin–orbit coupling", "program": "dft", "known_error": "In our tests on 54 crystals with direct gaps over 1.2 eV, it missed the refractive index measured below the gap by 3% on average, while Abbe numbers were about a quarter too high, and absorption near the edge was often only half the measured."}, "notes": ["If p, d or f levels of Hg form a band edge, spin–orbit coupling mixes them, which can shrink the spread between polarisations.", "The onsets share the error of HSE06's gap. In our tests on 150 semiconductors to which it gave 1 to 4 eV, HSE06 missed the measured gap by 0.3 eV on average, and was up to about 1 eV too narrow in ionic ones.", "The remaining notes are on the crystal's structure and ground state.", "Without spin–orbit coupling, a narrow gap in r²SCAN+rVV10 of a compound of Sb, Te, Hg or Tl can be too wide as well as too narrow."], "caution": "Some of these results are doubtful; see the notes after them.", "structure": {"cell": {"a": 14.008, "b": 4.203, "c": 8.316, "beta": 97.72}, "sites": [["Na", "4i", 0.2107, 0, 0.1935], ["Li", "4i", 0.1584, 0, 0.5659], ["Hg", "4i", 0.4775, 0, 0.2377], ["Se", "4i", 0.1278, 0, 0.8611], ["Se", "4i", 0.3563, 0, 0.5977]], "relaxed_in": "r²SCAN+rVV10", "starting_structure": "a calculated one from the Alexandria database"}, "values": {"refractive_index_at_long_wavelengths": 2.48, "electronic_permittivity": 6.17, "refractive_index_at_589_nm": 2.85, "refractive_index_at_589_nm_by_polarisation": {"at 22° from c": 2.23, "along b": 3.08, "at 30° from a": 3.16}, "birefringence_at_long_wavelengths": 0.615, "birefringence_at_589_nm": 0.929, "abbe_number": null, "onset_of_direct_absorption_at_1_per_μm_eV": 1.52, "onset_above_band_gap_eV": 0.05, "onset_of_direct_absorption_at_10_per_μm_eV": 2.22, "direct_absorption_at_589_nm_per_μm": 6.1, "efficiency_of_an_ideal_solar_cell_0.5_μm_thick_by_direct_absorption_percent": 29.8}, "ground_state": {"method": "r²SCAN+rVV10", "program": "dft", "energy_above_hull_meV_per_atom": 37, "magnetic_order": "none"}, "notes_on_the_results": {"notes": ["Every transition is moved up by 0.46 eV, which makes the least direct gap 1.47 eV, as in HSE06. That is also its band gap.", "The transition across r²SCAN+rVV10's least direct gap, at Γ, is allowed: its Kane energy 2|p|²/m is 2.65 eV, as a mean over polarisations.", "Some polarisation reaches 1 per μm at 1.47 eV, and at 2.30 eV all of them do, a spread of 0.82 eV. The first polarisation lies along b and the last at 18° from c, 90° apart.", "Up to 8 eV, the mean ε₂, smoothed by 0.1 eV, has peaks of 6.8 at 4.3 eV, 6.0 at 5.9 eV and 6.3 at 7.4 eV.", "Light of 589 nm lies above the direct gap, so the index there is the real part of a complex one, which we haven't tested and which can change fast with the wavelength. The mean index doesn't rise from 656 nm to 486, where it is 2.82 and 2.81, so it has no Abbe number.", "Sunlight (AM1.5G) offers 30.1 mA/cm² above the band gap of 1.47 eV, of which a film 500 nm thick on a mirror, with no reflection at its front, absorbs 27.7. With only the radiative loss of a perfect absorber with that gap, a film's efficiency would be 29.8%.", "Spin–orbit coupling, which is left out, narrows the least direct gap by 0.05 eV, and may move the onsets by as much."]}, "run_times": {"this_property": ["HSE06 single point with band energies (10 atoms, 80 k-points, bands at 2 k-points): 41 s on 16 vCPUs (Intel Xeon).", "r²SCAN+rVV10 single point with independent-particle optics (10 atoms, 80 k-points, 109 bands, k·p interpolation between the k-points): 1.7 min on 4 vCPUs (Intel Xeon).", "r²SCAN+rVV10 single point with independent-particle optics (10 atoms, 80 k-points, 1 k-point for the optics, 16 empty bands): 52 s on 4 vCPUs (Intel Xeon).", "Together these used 21 vCPU-minutes."]}}